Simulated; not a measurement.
{"property": "binding of a point defect to a dislocation", "host": "Si", "host_structure": "diamond-cubic", "dislocation": "perfect 60° dislocation", "burgers_vector": "1/2⟨110⟩, 3.85 Å long", "line": "⟨110⟩", "glide_plane": "{111}", "form": "glide set, with a 5/7 ring and its core atoms paired along the line (rings as seen along the line)", "defect": "Bi in place of Si", "series": ["Substitutes for Si, and its vacancy, at the perfect 60° dislocation (glide set) in Si, by defect", "Bi in place of Si at the dislocations of Si, by dislocation", "Substitutional Bi at the perfect 60° dislocation (glide set) in diamond-cubic elements, by host"], "definition": "The defect's energy in the perfect crystal less that at its best place found at the core, each over the same cell without it, so that a positive value means attraction. The defect is defined by the atoms added and removed, and may take any shape. The main value has the Fermi level at the middle of each method's own gap, and on each side the charge that HSE06 makes stable there, among those found. The cores' own bands keep their filling.", "cell": "A periodic cell of 576 atoms, 15.4 Å long along the line, has two straight dislocations of opposite sign. Each lies 18 Å from the nearest other, and the cell was strained to cancel its mean stress, except along the line. They were begun undissociated, and the cell is too small for widely split partials. One dislocation takes the defect.", "method": "Plane-wave PAW DFT in our DFT code, at 0 K, with no vibrations or spin–orbit coupling. Every run has a cutoff of 330 eV (the middle of its fade, and below the program's default for many elements) and Gaussian smearing of 0.01 eV. r²SCAN relaxed the structures, at its own lattice. The values in HSE06 and a dielectric-dependent r²SCAN hybrid (8.5% exact exchange, which is 1/ε∞ in r²SCAN) are single points on those. Each supercell's energy follows our DFT code's search for lower electronic states, magnetic ones included. The reference is a perfect supercell of 576 atoms with the same length along the line. Forces are under 0.02 eV/Å, at the k-point (¼, ¼, ¼). Charged cells have Kumagai and Oba's correction, with r²SCAN's static permittivity (a mean of 11.7), and the two cells are aligned by the potential at the atoms farthest from the cores. A charge counts only where our own test finds its carriers bound to the defect, and not spread through the cell or along a core. A carrier that only a hybrid's own relaxation would trap is missed.", "search": "At the core the learned potential PET-MAD made 79 relaxations, from unlike sites and from random leaps. At each charge of the main search another learned potential relaxed 59 starts. DFT relaxed 11 structures: the lowest of those and some sites picked for their strain or bonding, and at other charges its own lowest and some with a bond opened. The perfect crystal was searched likewise, with 3 in DFT.", "known_errors": "This kind of calculation missed its small check against measurements. In Si, r²SCAN binds neutral O 44% and neutral B 90% more strongly than measured, and neutral Au 53% more weakly, though measurements average over sites. A weaker check of sites, mostly against images of nitride alloys, passed with 9 of 10: in eight cases in GaN, AlN and diamond (four from one experiment) r²SCAN puts the solute on the observed side of the core, as its size alone would, and in GaN it picks the dislocation that gathers more Al, but not the one that gathers more Mg. Binding energies in other hosts, and the charge levels, are unchecked. In 15 repeats, a cell with 1.8 times the atoms changed r²SCAN's binding by 0.025 eV (3%) on average, and by up to 0.08 eV (20%) for a charged dopant in GaAs. In 5, a longer line changed it by 0.016 eV (1%) on average. In 29 random cases, two searches from different seeds, one twice as wide and neither with exchanges of atoms, gave main values within 0.05 eV in 25. For a vacancy and an interstitial in SiC they differed by 0.6 and 0.7 eV (19 and 66%). In 6 cases the energy at some charge differed by over 0.1 eV, so the other charges and the levels are less sure. On 67 bindings in 14 semiconductors, r²SCAN in VASP differed by 0.024 eV (2%) on average, and at most by 0.18 eV (43%), for Cu in InP. That leaves out five in which VASP ended in another spin state, and those in which it gave no value. In 58 tests of r²SCAN, PBEsol and RPBE on small cells, these settings gave forces within 0.5% of those at 600 eV with the default cores.", "doubts": ["Some of these results are doubtful; see the notes after them."], "charge": {"at_the_core": 1, "in_the_perfect_crystal": 1}, "binding_energy_eV": {"r²SCAN": 0.8, "HSE06": 0.76, "dielectric-dependent r²SCAN hybrid": 0.8}, "agreement": "All find attraction. They span 0.04 eV, or 5% of their mean size.", "by_charge": {"+1": {"r²SCAN at the core": "4 Si at 2.66–2.82 Å, 0.0 μB", "r²SCAN in the perfect crystal": "4 Si at 2.62 Å, 0.0 μB", "binding_eV": {"r²SCAN": 0.8, "HSE06": 0.76}}, "0": {"r²SCAN at the core": "4 Si at 2.66–2.84 Å, 1.0 μB, but not stable while the clean core is neutral, so the core itself may hold these carriers", "r²SCAN in the perfect crystal": "leaves electrons in a band"}, "−1": {"r²SCAN at the core": "leaves electrons in a band", "r²SCAN in the perfect crystal": "leaves electrons in a band"}}, "charge_levels": {"about": "Transitions between the charges that count, in eV above the perfect crystal's valence edge, so with no shallow, hydrogen-like ones. HSE06 has only the charges that r²SCAN makes stable in or near its gap, at the core or in the crystal. The core's are given only within the window in which the clean core stays neutral, as judged by the clean array's bands and by opening a bond to trap two carriers.", "r²SCAN": {"crystal's_gap": 0.77, "in_the_perfect_crystal": "none found", "window": [0.21, 0.34], "at_the_core": "none found", "binding_eV_with_the_Fermi_level_at_the_window's_ends": [0.8, 0.8]}, "HSE06": {"crystal's_gap": 1.15, "in_the_perfect_crystal": "none found", "window": [0.23, 0.73], "at_the_core": "none found", "binding_eV_with_the_Fermi_level_at_the_window's_ends": [0.76, 0.76]}}, "by_place": {"about": "r²SCAN's binding at each unlike place that it relaxed, with the charge +1 there and in the perfect crystal.", "columns": ["x from the core's middle (Å)", "y", "the clean site's volume (% over the crystal's)", "nearest atoms", "binding (eV)"], "rows": [[-0.5, -3.6, 13.2, "4 Si at 2.66–2.82 Å", 0.8], [-0.5, -3.6, 15.1, "4 Si at 2.66–2.80 Å", 0.77], [1.8, -3.0, 10.2, "4 Si at 2.66–2.81 Å", 0.6], [-0.5, 0.3, 2.6, "4 Si at 2.57–2.75 Å", 0.16], [-9.8, 8.7, 0.2, "4 Si at 2.62–2.63 Å", 0.04, "between the dislocations"], [-2.1, 3.6, -9.1, "4 Si at 2.55–2.61 Å", -0.45]]}, "structures_in_r²SCAN": {"about": "Of the main states. Atoms are given in Å from the guest, with z along the line, and at the core y normal to {111}. The crystal's nearest neighbours are 2.36 Å apart. A Löwdin charge depends on its basis, and suits only a comparison of the two places.", "clean_core": {"period_ang": 7.7, "in_7.70_ang_of_line": {"rings_of_3_4_5_or_7_atoms": {"5": 5, "7": 6}, "atoms_without_their_four_usual_neighbours": {}}, "shortest_and_longest_bonds_ang": {"Si–Si": [2.28, 2.54]}, "least_and_greatest_bond_angle_deg": [91, 138]}, "at_the_core": {"ang_from_the_core's_middle": 3.7, "side": "away from the extra half-plane (stretched)", "clean_site's_Voronoi_volume_percent_over_the_crystal's": 13.2, "clean_site's_neighbours": {"Si": 4}, "electron's_potential_energy_at_the_clean_site_over_the_far_atoms'_eV": -0.55, "nearest_atoms": "4 Si at 2.66–2.82 Å", "ang_off_its_site": 0.09, "host_atoms_that_moved_over_0.3_bonds": 0, "Lowdin_charge_e": 0.26, "moment_added_to_the_cell_muB": 0.0, "charge_correction_eV": 0.06, "atoms": ["Bi 0.00 0.00 0.00", "Si -1.50 0.72 2.07", "Si -0.06 -2.74 0.09", "Si -1.52 0.69 -2.17", "Si 2.72 0.69 0.27", "Si -0.07 -0.06 -3.88", "Si -0.08 -0.06 3.92", "Si 3.56 -0.24 -1.72", "Si -2.00 3.02 1.67", "Si 1.10 -3.41 -1.85", "Si -3.67 -0.25 1.85", "Si 1.09 -3.42 2.07", "Si -2.35 -3.44 0.02", "Si -1.95 3.01 -2.16", "Si 3.56 -0.26 2.24", "Si -3.70 -0.27 -2.03"]}, "in_the_perfect_crystal": {"nearest_atoms": "4 Si at 2.62 Å", "ang_off_its_site": 0.0, "host_atoms_that_moved_over_0.3_bonds": 0, "Lowdin_charge_e": 0.31, "moment_added_to_the_cell_muB": 0.0, "charge_correction_eV": 0.07, "atoms": ["Bi 0.00 0.00 0.00", "Si 1.24 -0.88 -2.14", "Si 1.24 -0.88 2.14", "Si -2.47 -0.88 0.00", "Si 0.00 2.62 0.00", "Si -0.01 0.01 -3.91", "Si -0.01 0.01 3.91", "Si -3.39 0.01 -1.97", "Si -3.39 0.01 1.97", "Si -2.25 -3.21 0.00", "Si -1.13 3.19 -1.97", "Si -1.13 3.19 1.97", "Si 3.40 0.01 -1.95", "Si 1.13 -3.21 -1.95", "Si 2.27 3.19 0.00", "Si 3.40 0.01 1.95", "Si 1.13 -3.21 1.95"]}}, "notes_on_the_results": {"doubts": ["In r²SCAN the clean cell would itself take up charge at that Fermi level, so the neutral line isn't the true reference there."]}, "run_times": ["r²SCAN relaxation of the host alone in the dipole's cell, with a search for lower electronic states, in our DFT code (576 atoms): 521 s on 32 vCPUs (Intel Xeon).", "a search of a defect's sites and shapes, with the learned potential PET-MAD, 2 runs (576 atoms): 160 to 237 s each on 16 vCPUs (AMD EPYC).", "r²SCAN relaxation of the defect in the dipole's cell, with a search for lower electronic states, in our DFT code, 11 runs (576 atoms): 26 to 155 s each on one H100.", "relaxations with a learned potential, and not DFT, 6 runs (576 atoms): 2 to 10 s each on one shared H100.", "HSE06 single point of the defect in the dipole's cell, with a search for lower electronic states, in our DFT code, 2 runs (576 atoms): 49 to 67 s each on one H100.", "HSE06 single point of the host alone in the dipole's cell, with a search for lower electronic states, in our DFT code (576 atoms): 46 s on one H200.", "r²SCAN relaxation of carriers that the clean core traps, in the dipole's cell, with a search for lower electronic states, in our DFT code, 2 runs (576 atoms): 480 to 506 s each on 32 vCPUs (AMD EPYC).", "dielectric-dependent r²SCAN hybrid single point of the defect in the dipole's cell, with a search for lower electronic states, in our DFT code (576 atoms): 65 s on one H100.", "dielectric-dependent r²SCAN hybrid single point of the host alone in the dipole's cell, with a search for lower electronic states, in our DFT code (576 atoms): 60 s on one H200.", "r²SCAN relaxation of the host alone in the perfect supercell, with a search for lower electronic states, in our DFT code (576 atoms): 321 s on 32 vCPUs (AMD EPYC).", "r²SCAN relaxation of the defect in the perfect supercell, with a search for lower electronic states, in our DFT code, 3 runs (576 atoms): 30 to 76 s each on one H100.", "HSE06 single point of the defect in the perfect supercell, with a search for lower electronic states, in our DFT code (576 atoms): 53 s on one H100.", "HSE06 single point of the host alone in the perfect supercell, with a search for lower electronic states, in our DFT code (576 atoms): 47 s on one H100.", "dielectric-dependent r²SCAN hybrid single point of the defect in the perfect supercell, with a search for lower electronic states, in our DFT code (576 atoms): 66 s on one H100.", "dielectric-dependent r²SCAN hybrid single point of the host alone in the perfect supercell, with a search for lower electronic states, in our DFT code (576 atoms): 56 s on one H200."]}